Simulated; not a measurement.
{"title": "Infrared bands before and after a step. H(g) + Cl* → HCl(g), at a surface Ge atom next to Si on Cl-covered Si(001)-2×1", "sort": "abstraction by a radical", "process": "epitaxy on Si from the vapour, or its doping, pretreatment or contamination", "equation": "H(g) + Cl* → HCl(g)", "surface": "Cl-covered Si(001)-2×1: rows of dimers, eight to a cell. Each dangling bond bears Cl. The site is the two atoms of one dimer (Ge and Si), which each bear Cl. The step takes place at the first of those two atoms. In the equation, * marks a group on the surface.", "molecules": ["atomic hydrogen"], "series": [{"series": "abstraction by a radical, as the site's atoms change (reaction: H(g) + Cl* → HCl(g); crystal: Si; face: (001)-2×1; cover of the other sites: Cl)", "what_changes": "the site's atoms", "here": "at a surface Ge atom next to Si"}, {"series": "abstraction by a radical, as the reaction changes (crystal: Si; face: (001)-2×1; cover of the other sites: Cl; at a surface Ge atom next to Si)", "what_changes": "the reaction", "here": "H(g) + Cl* → HCl(g)"}], "method": {"structures": "The slab has 7 atomic layers, and was built at the bulk's r²SCAN+rVV10 lattice constants. Its lowest two layers are held, as is the underside's ending of H. The top's reconstruction and cover were chosen, and weren't tested against others. A learned potential (or in a few steps a rule) proposed the step's product, and r²SCAN+rVV10 in our DFT code relaxed it and the surface before the step. Lower forms may exist. The periodic cell is 15.37 by 15.37 Å at 90°, with about 10 Å of vacuum along z. For this record each method relaxed all but the 64 held atoms again, in that same cell, by our quasi-Newton optimiser on VASP's forces, to 0.015 eV/Å unless a doubt says otherwise.", "dft": "Plane-wave PAW DFT in VASP 6.6.1, with a cutoff of 520 eV, the single k-point (0.25, 0.25), Gaussian smearing of 0.02 eV, a dipole correction, and no spin unless a note says so. A value is r²SCAN+rVV10's unless it names another method.", "vibrations": "Each method's force constants are from central differences of its forces, at ±0.03 Å, or ±0.015 Å for an H on C, N, O, F or another H. Only the atoms whose positions are listed move: the added and the reacting groups, some other groups whose bond to H the step stretches, shortens or turns, and some of the atoms that hold them. The others are held in place, and atoms that a translation of the slab relates share their constants.", "bands": "A band gathers nearby modes with one assignment, and gives their summed intensity and their mean wavenumber, weighted by the intensities of r²SCAN+rVV10's modes. Another method's modes, and those with every moving H replaced by D, are matched by overlap, and left out where that is poor. Modes under 300 cm⁻¹ aren't given, nor the slab's own, nor most that are dark because like groups move out of phase. A band's coupling is the kinetic energy that the held neighbours would have as free masses, as a share of its own. It's stated from 4%, where the band is less sure, and the band is left out from 8%, or from 30% for a ligand's own motion. Some that are given still lie among the slab's own phonons, and would mix with them.", "assignments": "Our code makes the assignments, by each bond's share of the potential energy and the bends' kinetic energies. Shares are rough for bends, and for bonds in a ring or a bridge, so a name with a share under half is unsure too. “On” lists a group's bonded neighbours, and a dash says nothing of a bond's order. A force constant is the Cartesian one between the bond's two atoms, along the bond, and not a valence one.", "intensities": "An intensity is the usual double-harmonic one, per mole of cells, for only the named directions of the field. The normal one is from the slope of the whole cell's dipole, so it includes the slab's screening, and is that for a field in the vacuum. That slope is found from the forces in fields of ±0.1 V/Å. The in-plane one sums both directions, from PBEsol's Born charges by perturbation theory, with no dipole correction. These are rough on so few k-points, and what their sum misses zero by is taken off the slab's own heavy atoms. "}, "known_errors": ["Against 31 measured bands of groups on semiconductors, r²SCAN+rVV10's wavenumbers (with anharmonicity for stretches of H, and otherwise harmonic) are a median 0.6% off, or 12 cm⁻¹, with 12 too high. 30 are within 6%, and the worst is 7% off. Of 23 differences of 20 cm⁻¹ or more between like bands, 23 have the right sign, and their median error is 30%. That passed our marks, which were a median of 2.5%, nine in ten within 6%, four signs in five, and differences to 50%.", "Intensities weren't checked on surfaces. In 21 measured bands of 8 small gases, r²SCAN+rVV10's are a median 18% off, and lie between 0.7 and 1.6 times the measured ones, which are themselves unsure by 10 to 20%.", "On 10 structures, letting one more shell of atoms move moved the bands above 1200 cm⁻¹ by a median of under 0.1% (at most 0.9%), and moved or split the lower ones by a median 0.7% (at most 7.4%). The former's intensities of over 10 km/mol changed by a median of under 1% (at most 87%).", "On 10 structures, a cutoff of 800 eV with finer grids (or on a metal a finer k-mesh and semicore shells) moved the bands above 1200 cm⁻¹ by a median 0.4% (at most 0.9%), and moved or split the lower ones by a median 0.2% (at most 2.1%). The former's intensities of over 10 km/mol changed by a median 3% (at most 25%).", "Wavenumbers are unscaled, and are for this one structure at rest, with its periodic images moving in phase. Overtones, Fermi resonances, line widths, temperature, other conformers and sites, and coupling to groups that are held are all left out."], "before_the_step": {"moving_atoms": "GeCl", "modes_given": "1 of 6", "bands": [{"assignment": "Ge–Cl stretch of Cl on Ge", "at": "Cl159", "modes": 1, "harmonic_per_cm": {"r²SCAN+rVV10": 399, "rev-vdW-DF2": 383, "PBEsol": 392}, "normal_intensity_km_per_mol": {"r²SCAN+rVV10": 8.5, "rev-vdW-DF2": 7.6, "PBEsol": 7.6}, "in_plane_intensity_km_per_mol": {"PBEsol": 16}, "bond_Å": {"r²SCAN+rVV10": 2.167, "rev-vdW-DF2": 2.183, "PBEsol": 2.167}, "force_constant_eV_per_Å2": 12.6}], "agreement": "rev-vdW-DF2's wavenumbers lie a mean 4.0% below r²SCAN+rVV10's. PBEsol's wavenumbers lie a mean 1.8% below r²SCAN+rVV10's.", "positions_Å": "Ge11 8.42 7.69 13.73; Cl159 7.69 7.69 15.77"}, "notes": ["No bands were calculated after the step, where the reacting site has only bare atoms."], "run_times": ["r²SCAN+rVV10 relaxation in VASP, after a rough warm-up in PBEsol (160 atoms): 849 s on 32 vCPUs (AMD EPYC).", "r²SCAN+rVV10 force constants and dipole derivatives by finite differences in VASP, after a rough warm-up in PBEsol (160 atoms): 4,484 s on 32 vCPUs (AMD EPYC).", "r²SCAN+rVV10 forces in two fields along the normal in VASP, after a rough warm-up in PBEsol (160 atoms): 1,255 s on 32 vCPUs (AMD EPYC).", "rev-vdW-DF2 relaxation in VASP, after a rough warm-up in PBEsol (160 atoms): 2,039 s on 16 vCPUs (AMD EPYC).", "rev-vdW-DF2 force constants and dipole derivatives by finite differences in VASP, after a rough warm-up in PBEsol (160 atoms): 5,575 s on 16 vCPUs (AMD EPYC).", "rev-vdW-DF2 forces in two fields along the normal in VASP, after a rough warm-up in PBEsol (160 atoms): 1,233 s on 16 vCPUs (AMD EPYC).", "PBEsol relaxation in VASP, after a rough warm-up in PBEsol (160 atoms): 758 s on 16 vCPUs (AMD EPYC).", "PBEsol force constants and dipole derivatives by finite differences in VASP, after a rough warm-up in PBEsol (160 atoms): 2,857 s on 16 vCPUs (AMD EPYC).", "PBEsol Born charges by perturbation theory in VASP, after a rough warm-up in PBEsol (160 atoms): 10,865 s on 16 vCPUs (AMD EPYC).", "PBEsol forces in two fields along the normal in VASP, after a rough warm-up in PBEsol (160 atoms): 1,059 s on 16 vCPUs (AMD EPYC)."]}